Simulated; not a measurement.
{"formula": "In2O3", "space_group": "R-3c", "property": "surface energy and band edges", "of": {"face": "(0 1 -1 2)", "termination": "O, with In at 0.33 Å beneath it as cut"}, "method": {"name": "r²SCAN on a slab, with HSE06 for the band edges that are marked so", "program": "dft", "known_error": "In our tests on ten faces, ionisation energies were on average 0.4 eV off in HSE06 and 0.8 in r²SCAN, and up to 1.1 and 1.7 too low (MgO), and seven faces' affinities 0.3 and 0.4 eV off on average, and up to 0.9 and 1.2; the surface energy is untested."}, "notes": ["The band edges are the crystal's own, and leave out the face's states in the gap.", "The cut breaks 12.5 In–O (2.13 Å) bonds per nm², for the two new faces together.", "The slab is bare and stoichiometric. A learned potential (PET-OMat) chose its cut and starting positions, from which r²SCAN relaxed it, with its middle held. A reconstruction may have been missed.", "The remaining notes are on the crystal's structure and ground state.", "The measured crystal that matches it was made under high pressure, and may be only metastable at normal pressure.", "A real form can lie above another if it is made at high pressure or temperature. DFT can also misrank two forms, as r²SCAN puts rutile above anatase, and hcp Co above bcc.", "The gap of an oxide of Zn, Cd, In or tetravalent Sn in r²SCAN is often half the real one."], "caution": "The crystal's structure or ground state is in some doubt; see the notes after the results.", "values": {"surface_energy_J_per_m2": 1.32, "ionisation_energy_eV": 6.54, "electron_affinity_eV": 4.74, "ionisation_energy_hse06_eV": 7.18, "electron_affinity_hse06_eV": 4.44, "gap_at_face_eV": 1.46, "filled_surface_states_above_valence_top_eV": 0.34, "tensile_surface_stress_averaged_over_directions_N_per_m": 0.8, "outer_atoms_move_out_from_slab_middle_A": {"O": -0.03}}, "measured": ["Measured on In2O3 (Ia-3): electron affinity 4.5 eV.", "Measured on In2O3 (Ia-3): ionisation energy 8.15 eV."], "structure": {"cell": {"a": 5.508, "c": 14.559}, "sites": [["In", "12c", 0, 0, 0.1429], ["O", "18e", 0.2966, 0, 0.25]], "relaxed_in": "r²SCAN", "starting_structure": "a measured one from the Crystallography Open Database", "slab": {"atoms": 50, "thickness_A": 19.9, "surface_cell": {"a": 5.51, "b": 5.8, "gamma": 90.0}}}, "ground_state": {"method": "r²SCAN", "program": "dft", "energy_above_hull_meV_per_atom": 21, "magnetic_order": "none"}, "notes_on_the_results": {"notes": ["The remaining notes are on the crystal's structure and ground state.", "The crystal lies 21 meV per atom above another structure of this formula, a measured one (COD 2310009) in space group Ia-3."]}, "run_times": {"this_property": ["The learned potential PET-OMat, first guess at the structure, which DFT may not use (10 atoms): 8 s on 4 vCPUs (Intel Xeon).", "The learned potential PET-OMat, screening and relaxations of candidate slabs, 3 runs (at most 128 atoms): from 41 s (1 face) to 5.7 min (13 faces) on 16 vCPUs (AMD EPYC), summing to 7.6 min.", "r²SCAN relaxation in a fixed cell, 6 runs (9 k-points, cell with vacuum): from 17 s (30 atoms, 3 steps) to 74 s (50 atoms, 5 steps) on 16 vCPUs (AMD EPYC), summing to 4.0 min.", "r²SCAN single point, 8 runs: from 6 s (10 atoms, 80 k-points) to 43 s (30 atoms, 16 k-points, cell with vacuum) on 4 vCPUs (AMD EPYC), summing to 2.2 min.", "r²SCAN single point, 4 runs (16 k-points, cell with vacuum): from 12 s (30 atoms) to 29 s (50 atoms) on 16 vCPUs (AMD EPYC), summing to 87 s.", "r²SCAN single point with band energies, 3 runs (50 atoms, 16 k-points, cell with vacuum): from 21 s (bands at 14 k-points) to 70 s (bands at 38 k-points) on 16 vCPUs (AMD EPYC), summing to 2.4 min.", "r²SCAN single point with band energies (10 atoms, 4×4×4 k-mesh, bands at 1 k-point): 4 s on 4 vCPUs (AMD EPYC).", "HSE06 single point with band energies, 2 runs (10 atoms, 4×4×4 k-mesh, bands at 1 k-point): 13 to 46 s each on 16 vCPUs.", "HSE06 single point, 3 runs (30 atoms, 9 k-points, cell with vacuum): 63 s to 4.7 min each on 16 vCPUs (AMD EPYC), summing to 7.2 min.", "Together these used 6.5 vCPU-hours.", "These runs were for 3 cuts of its faces together."]}}